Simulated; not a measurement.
{"property": "core-level binding energies and their shifts (XPS)", "surface": "bare AlN(10-10)", "species": "SiHMe3 (trimethylsilane), after a reaction on the surface. It is split into C2H7Si (bonded to the surface's Al and N) and CH3 (bonded to the surface's Al). Within the adsorbate 1 Si–C bond opened.", "structure_from": "r²SCAN+rVV10 in our DFT code relaxed it, after a search with a learned potential. That search was for the whole adsorbate and met this product on the way, so other products may lie lower, and the barrier to it wasn't calculated. In that functional it lies at -2.80 eV from the clean slab and the free adsorbate.", "series": ["Core levels of the products of the adsorption of trimethylsilyl compounds, Me3SiX, on bare AlN(10-10), changing the group X", "Core levels of the products of the adsorption of the methylsilanes on bare AlN(10-10), changing the number of methyl groups", "Core levels of the products of the adsorption of SiHMe3 on the bare nonpolar faces of hexagonal semiconductors, changing the compound"], "slab": "The slab was cut from the bulk crystal, with 4 bilayers and a bare, relaxed back. The lowest 2 are held. Here its cell has 48 Al, 48 N, Si, 10 H and 3 C in all, on 0.93 nm², which makes 1.08 of the added species per nm².", "definition": "A binding energy is the energy that takes one electron out of that atom's core shell, with the other electrons relaxed and the nuclei held, as in the main line of an X-ray photoelectron spectrum (XPS). It counts from the clean face's vacuum level, with the substrate's own lines held where they are on the clean face, as spectra are aligned in practice. A measured spectrum counts from the sample's Fermi level, and so lies several eV lower, so it's the distances between the lines here, the substrate's included, that compare with one. A shift is this line less the other, so that a positive one is a higher binding energy. Its initial-state part is the change in the depth of the shell's Kohn–Sham level without a hole, and its final-state part is the rest, which is negative where the hole is better screened. Satellites, multiplets and vibrations are left out.", "method": "Plane-wave PAW DFT in VASP 6.6.1, in r²SCAN, HSE06 and PBEsol, all on that one structure, with a cutoff of 450 eV, real-space projectors, Gaussian smearing of 0.05 eV, the Γ point, and the Coulomb kernel cut off across the vacuum. The PAW files are Al_GW, N_GW, Si_GW, H and C. Each energy is the difference of two self-consistent total energies, with and without the hole (ΔSCF). The hole is spherical and has no spin, and the rest of the core is frozen. The runs have no spin. The electron leaves the slab. Our own classical correction turns the thin slab, with a hole in every cell, into a thick solid with one hole. It treats the hole as a charge in a layered dielectric (after Komsa and Pasquarello, Phys. Rev. Lett. 110, 095505, 2013), whose permittivity is the slab's own answer to a field in r²SCAN. With a hole the bands' fillings are held, with few or no empty bands, so VASP's warnings of too few bands and of their order are expected. The energy is minimised until a step gains under 3 meV, or for at most 16 steps (twice, if those still gain over 30), in PBEsol from the ground state's orbitals, and then in each other functional from the last one's. That aims at the state which grows out of the ground state, though where the hole pulls an empty level down, electrons can drift into it. Charges are Bader's, from critic2, and count the hole's own. They're only a rough guide to a shift, since a hole makes its atom's basin swell, and the border between two atoms of one element moves easily. So a species' gain of Bader electrons overstates what the hole draws from the slab, most of all where its atom is bonded to the surface. A bond here is a distance within about 0.4 Å of the sum of two covalent radii. For H that is 0.3 Å, so a line's fragment may be named without an H that bridges to the surface.", "scale": "The calculation gives only differences, so each functional is made to match one measured line of each element, which no shift depends on: Si 2p3/2 at 107.1 eV in SiH4 gas (our estimate from the 107.3 eV that Ozaki et al., 2016 give for Si 2p, which we take for the doublet's centre); C 1s at 290.84 eV in CH4 gas (as given by Wang and Chong, 2025); Al 2p3/2 at 72.7 eV from the Fermi level in aluminium (as given by Preobrajenski et al., 2021), with HSE06 made to match r²SCAN on AlCl3 gas instead; N 1s at 405.52 eV in NH3 gas (as given by Jana and Herbert, 2023). ", "known_errors": "Our lab check was on OH, water and small molecules on oxides, half of them on TiO₂. r²SCAN missed 14 measured shifts between two lines of one element in one sample by 0.30 eV on average, or 11% of their mean size (HSE06 by 0.31 eV and PBEsol by 0.29 eV), and by 1.1 at most, and had the right sign in 14 of the 14 of 0.2 eV or more. It missed 4 distances between lines of unlike elements by 0.34 eV on average, or 0.16% (HSE06 by 0.26 eV and PBEsol by 0.53 eV), and by 0.5 at most. That met our own marks. It had no case like this one, with such a species on this sort of substrate, so these values' errors may be larger. The scale of Al is set in a metallic crystal, and carries over to other materials less well. On such scales r²SCAN's binding energies of gases were off from measurements by -0.1 to +0.1 eV for Sn, -1.2 to -0.3 eV for Ti, -1.1 to -0.3 eV for Cr, +0.3 to +0.4 eV for Fe and +0.2 to +0.9 eV for Co (at most 0.3%), and no other element was tested. A distance between such a line and another element's has that error too, and shifts between like compounds should be surer. On the molecules by which we chose the PAW files, r²SCAN's shifts differed on average from those of all-electron PySCF, whose whole core relaxes, by 0.18 eV for Si (7%; 6 molecules; 0.11 eV in the final-state part alone), 0.05 eV for C (1%; 10 molecules; 0.03 eV in the final-state part alone), 0.15 eV for Al (6%; 6 molecules; 0.09 eV in the final-state part alone) and 0.04 eV for N (1%; 8 molecules; 0.02 eV in the final-state part alone). In tests on a few insulators and semiconductors, a line moved by 0.03 eV on average and 0.16 at most with the holes twice as far apart, at the same coverage (21 holes, in PBEsol); by 0.03 eV on average and 0.10 at most with a thicker slab (9 holes, in PBEsol); by 0.01 eV on average and 0.08 at most with a finer k-mesh (15 holes, in PBEsol); by 0.03 eV on average and 0.13 at most with a cutoff of 600 eV and exact projectors (9 holes, in r²SCAN). Between our thin slabs of one compound, the distance of the substrate's own lines from each other varies by up to about 0.4 eV (0.7 in SrTiO₃). No shift of a surface species from a free molecule was checked against measurements, and such a one also has the error of the face's vacuum level. The lines are for this coverage, and include the field of the species in the other cells. In three PBEsol tests outside metals, a quarter of the coverage moved a line by 0.14 to 0.37 eV, or 14 to 27% of the species' change to the vacuum level. A line also depends on its structure: bonds 0.02 Å shorter moved one molecule's Hf 4f by 0.22 eV.", "substrate": {"about": "Its own lines are of a hole on one atom near the clean slab's middle, which is only 4 Å under its outermost atoms, moved by their initial-state shifts to the mean of that element's atoms there.", "binding_energy_eV": {"Al 2p3/2": {"r²SCAN": 77.53, "HSE06": 77.4, "PBEsol": 77.48}, "N 1s": {"r²SCAN": 401.11, "HSE06": 401.12, "PBEsol": 401.35}}, "electronic_permittivity_in_the_slab's_middle_in_r²SCAN": 4.4, "change_of_the_vacuum_level_from_the_clean_face's_in_r²SCAN_eV": -0.3}, "lines": [{"line": "Si 2p3/2", "atom": "Si1", "which_is": "Si in C2H7Si, bonded to H and 2 C, and to N of the surface", "atoms_like_it_with_itself": 1, "bond_lengths_ang": {"H": [1.58], "C": [1.86, 1.86], "surface N": [1.74]}, "height_over_the_clean_face's_outermost_heavy_atom_ang": 1.7, "binding_energy_eV": {"r²SCAN": 106.13, "HSE06": 106.17, "PBEsol": 106.08}, "shifts": [{"from": "free SiHMe3's Si bonded to H and 3 C", "eV": {"r²SCAN": 0.16, "HSE06": 0.18, "PBEsol": 0.09}, "initial-state_part_in_r²SCAN_eV": 1.64, "final-state_part_in_r²SCAN_eV": -1.48}], "in_r²SCAN": {"bader_charge_without_and_with_the_hole_e": [2.8, 2.01], "species'_gain_of_bader_electrons_with_the_hole": 0.43, "correction_for_the_hole's_images_already_included_eV": 3.65}}, {"line": "C 1s", "atom": "C2", "which_is": "C in CH3, bonded to 3 H, and to Al of the surface", "atoms_like_it_with_itself": 1, "bond_lengths_ang": {"H": [1.09, 1.1, 1.1], "surface Al": [1.98]}, "height_over_the_clean_face's_outermost_heavy_atom_ang": 2.1, "binding_energy_eV": {"r²SCAN": 287.97, "HSE06": 287.97, "PBEsol": 288.08}, "shifts": [{"from": "free SiHMe3's C bonded to 3 H and Si", "eV": {"r²SCAN": -1.95, "HSE06": -1.96, "PBEsol": -1.9}, "initial-state_part_in_r²SCAN_eV": -0.51, "final-state_part_in_r²SCAN_eV": -1.44}], "in_r²SCAN": {"bader_charge_without_and_with_the_hole_e": [-0.71, -1.37], "species'_gain_of_bader_electrons_with_the_hole": 0.17, "correction_for_the_hole's_images_already_included_eV": 3.72}}, {"line": "C 1s", "atom": "C3", "which_is": "C in C2H7Si, bonded to 3 H and Si", "atoms_like_it_with_itself": 2, "bond_lengths_ang": {"H": [1.09, 1.09, 1.09], "Si": [1.86]}, "height_over_the_clean_face's_outermost_heavy_atom_ang": 2.8, "binding_energy_eV": {"r²SCAN": 289.17, "HSE06": 289.18, "PBEsol": 289.21}, "shifts": [{"from": "free SiHMe3's C bonded to 3 H and Si", "eV": {"r²SCAN": -0.76, "HSE06": -0.76, "PBEsol": -0.78}, "initial-state_part_in_r²SCAN_eV": 0.55, "final-state_part_in_r²SCAN_eV": -1.31}], "in_r²SCAN": {"bader_charge_without_and_with_the_hole_e": [-0.79, -1.46], "species'_gain_of_bader_electrons_with_the_hole": 0.16, "correction_for_the_hole's_images_already_included_eV": 3.85}}, {"line": "Al 2p3/2", "atom": "Al4", "which_is": "surface Al bonded to 3 N, and to C of the species", "atoms_like_it_with_itself": 1, "bond_lengths_ang": {"N": [1.9, 1.9, 1.98], "species C": [1.98]}, "height_over_the_clean_face's_outermost_heavy_atom_ang": 0.2, "binding_energy_eV": {"r²SCAN": 77.91, "HSE06": 77.8, "PBEsol": 77.84}, "shifts": [{"from": "the substrate's own line", "eV": {"r²SCAN": 0.38, "HSE06": 0.4, "PBEsol": 0.36}, "initial-state_part_in_r²SCAN_eV": 0.2, "final-state_part_in_r²SCAN_eV": 0.18}], "in_r²SCAN": {"bader_charge_without_and_with_the_hole_e": [2.37, 2.57], "correction_for_the_hole's_images_already_included_eV": 3.45}}, {"line": "N 1s", "atom": "N5", "which_is": "surface N bonded to 3 Al, and to Si of the species", "atoms_like_it_with_itself": 1, "bond_lengths_ang": {"Al": [1.93, 1.94, 1.98], "species Si": [1.74]}, "height_over_the_clean_face's_outermost_heavy_atom_ang": 0.2, "binding_energy_eV": {"r²SCAN": 402.1, "HSE06": 402.12, "PBEsol": 402.27}, "shifts": [{"from": "the substrate's own line", "eV": {"r²SCAN": 0.99, "HSE06": 1.0, "PBEsol": 0.92}, "initial-state_part_in_r²SCAN_eV": 0.79, "final-state_part_in_r²SCAN_eV": 0.2}], "in_r²SCAN": {"bader_charge_without_and_with_the_hole_e": [-2.38, -1.77], "correction_for_the_hole's_images_already_included_eV": 3.48}}, {"line": "Al 2p3/2", "atom": "Al6", "which_is": "surface Al bonded to 3 N and H", "atoms_like_it_with_itself": 1, "bond_lengths_ang": {"N": [1.76, 1.87, 1.87], "H": [1.79]}, "height_over_the_clean_face's_outermost_heavy_atom_ang": -0.1, "binding_energy_eV": {"r²SCAN": 77.92, "HSE06": 77.85, "PBEsol": 77.85}, "shifts": [{"from": "the substrate's own line", "eV": {"r²SCAN": 0.39, "HSE06": 0.45, "PBEsol": 0.37}, "initial-state_part_in_r²SCAN_eV": 0.29, "final-state_part_in_r²SCAN_eV": 0.1}], "in_r²SCAN": {"bader_charge_without_and_with_the_hole_e": [2.36, 2.58], "correction_for_the_hole's_images_already_included_eV": 3.37}}], "agreement_of_the_functionals": {"shifts_whose_sign_they_agree_on": 5, "shifts_whose_sign_they_disagree_on": 0, "other_shifts_within_0.1_eV_of_zero_in_one_or_more": 1, "their_mean_span": "0.06 eV, or 8% of the shifts' mean size"}, "clean_face's_top_atoms'_binding_energies_in_r²SCAN_eV": ["N bonded to 3 Al, 0.0 Å deep: 400.17", "Al bonded to 3 N, 0.2 Å deep: 78.31", "Al bonded to 4 N, 0.8 Å deep: 77.14", "N bonded to 4 Al, 0.8 Å deep: 401.69"], "structure": {"about": "In Å, with z along the outward normal. The atoms with lines are numbered, and the rest of the species and the slab's nearest atoms follow.", "cell_ang": [[10.556, 0.0, 0.0], [-4.685, 8.773, 0.0], [0.0, 0.0, 23.0]], "atoms": ["Si1 0.00 0.00 0.00", "C2 1.56 -2.93 0.33", "C3 -1.25 -0.87 1.06", "Al4 1.27 -2.39 -1.55", "N5 0.34 -0.64 -1.58", "Al6 -1.15 2.13 -1.83", "H -0.77 1.36 -0.25", "H 0.96 -3.82 0.56", "H 1.36 -2.21 1.13", "H 2.60 -3.26 0.44", "H -2.15 -1.13 0.49", "H -1.51 -0.23 1.90", "H -0.85 -1.80 1.45", "C 1.40 0.66 1.02", "H 0.98 1.21 1.87", "H 2.02 -0.14 1.42", "H 2.06 1.31 0.44", "N -1.98 3.68 -1.77", "N -2.17 0.76 -2.58", "N 0.56 2.22 -2.58", "N 0.18 -3.57 -2.56", "N 2.86 -2.14 -2.56", "Al 1.49 0.57 -2.55", "Al -1.32 -0.93 -2.55", "N -2.37 -2.17 -1.74", "N 3.10 0.75 -1.74", "Al -3.62 3.50 -2.50", "Al -0.91 4.95 -2.50", "Al -2.47 1.33 -4.40", "Al 0.25 2.79 -4.40", "Al -3.89 0.70 -1.95", "Al 1.56 3.62 -1.95", "Al 3.93 -0.80 -1.94", "Al -1.53 -3.71 -1.94", "N -1.00 -1.40 -4.36", "N 1.70 0.04 -4.36", "Al 2.59 -1.63 -4.38", "Al -0.10 -3.07 -4.38", "N -3.37 2.99 -4.38", "N -0.62 4.46 -4.38", "N -0.82 1.52 -5.27"]}, "run_times": ["the ground state of a slab in VASP, in PBEsol and then r²SCAN and then HSE06, with its answer to a field (110 atoms): 664 s on 16 vCPUs (AMD EPYC).", "a core hole of a slab in VASP, in PBEsol and then r²SCAN and then HSE06, 6 runs (110 atoms): 230 to 561 s each on 16 vCPUs (AMD EPYC, Intel Xeon)."]}